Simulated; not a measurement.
{"formula": "Ta2NiS5", "space_group": "Cmcm", "property": "Seebeck coefficient against doping and temperature", "of": {"carriers": "electrons"}, "method": {"name": "Boltzmann equation at a constant relaxation time, on HSE06's bands with spin–orbit coupling, as our own script fitted them to its levels and r²SCAN's", "program": "The DFT code and BoltzTraP2 26.3.1", "known_error": "In our tests on five undoped semimetals at 300 K, it had the wrong sign in two, and missed the measured coefficients by 8 to 79 μV/K, while it gave another, Fe₂VAl, a false gap of about 1 eV. In later tests with the DFT code on ScAs and WSi₂, whose bands overlap by over 1 eV, it had the right signs, and missed their small coefficients by up to 7 μV/K. In our tests on 16 doped crystals with gaps under 1 eV in r²SCAN, it missed 66 measured coefficients by 20 μV/K in the median, and nine in ten by under 70. Our checks add no k-points between the lines that a note describes, so a value can occasionally be off by several times what they show, above all where many bands cross near an edge, as in a supercell."}, "notes": ["The undoped values hang on the gap, and the coefficient above all on the assumption that electrons and holes have the same relaxation time. At 300 K they hold only for a perfect crystal, since a real one's defects can outnumber so few carriers.", "Each mass is that of one parabolic band with as many electrons and the same conductivity or Seebeck coefficient. Those are of the electrons alone, and count the undoped crystal's own among them.", "While one sign of carrier conducts, the coefficient depends on how the relaxation time changes with energy, and not on its length. The second set of values has scattering in proportion to the density of states, which in doped crystals missed measurements by more, nearly always falling short, and sometimes had the wrong sign.", "The highest power factor is sought among the dopings of 10¹⁷ to 10²¹ per cm³ that give the coefficient the carriers' own sign, and leave the Fermi level within 0.5 eV of the gap.", "Doping only moves the Fermi level in the static crystal's bands, which is crude at 10²¹ per cm³. Phonon drag and polarons are left out, and whether the crystal can be so doped or so heated isn't calculated."], "caution": "Some of these results are doubtful; see the notes after them.", "structure": {"cell": {"a": 3.415, "b": 12.221, "c": 15.107}, "sites": [["Ni", "4c", 0, 0.2003, 0.25], ["Ta", "8f", 0, 0.2777, 0.6092], ["S", "4c", 0, 0.8196, 0.25], ["S", "8f", 0, 0.0862, 0.1368], ["S", "8f", 0, 0.3512, 0.0493]], "relaxed_in": "r²SCAN+rVV10", "starting_structure": "a calculated one from the Materials Project"}, "values": {"net_doping_per_cm3": [1e+18, 1e+19, 1e+20, 1e+21], "seebeck_coefficient_microvolt_per_K": {"300 K": [-628, -431, -236, -47], "600 K": [-50, -421, -286, -87], "900 K": [15, -85, -291, -120]}, "seebeck_coefficient_with_scattering_by_density_of_states_microvolt_per_K": {"300 K": [-594, -398, -217, -70], "600 K": [200, -336, -292, -97], "900 K": [154, 74, -266, -116]}, "seebeck_coefficient_by_axis_microvolt_per_K": {"a": {"300 K": [-631, -433, -238, -49], "600 K": [-119, -435, -288, -88], "900 K": [-41, -139, -297, -120]}, "b": {"300 K": [-579, -381, -188, null], "600 K": [null, null, null, null], "900 K": [null, null, null, null]}, "c": {"300 K": [-579, -384, null, null], "600 K": [500, 132, null, null], "900 K": [378, 384, null, null]}}, "conductivity_over_relaxation_time_1e18_per_ohm_m_s": {"300 K": [0.033, 0.33, 3.3, 30], "600 K": [0.16, 0.35, 3.1, 29], "900 K": [1.1, 1.1, 3.2, 29]}, "conductivity_over_relaxation_time_by_axis_1e18_per_ohm_m_s": {"a": {"300 K": [0.094, 0.94, 9.4, 90], "600 K": [0.41, 1.0, 9.2, 87], "900 K": [2.8, 2.9, 9.3, 84]}, "b": {"300 K": [0.0025, 0.025, 0.22, null], "600 K": [null, null, null, null], "900 K": [null, null, null, null]}, "c": {"300 K": [0.0019, 0.019, null, null], "600 K": [0.053, 0.025, null, null], "900 K": [0.44, 0.34, null, null]}}, "undoped_seebeck_coefficient_microvolt_per_K": {"300 K": 176, "600 K": 70, "900 K": 27}, "undoped_seebeck_coefficient_with_scattering_by_density_of_states_microvolt_per_K": {"300 K": 594, "600 K": 279, "900 K": 161}, "undoped_seebeck_coefficient_by_axis_microvolt_per_K": {"a": {"300 K": 79, "600 K": 1, "900 K": -30}, "b": {"300 K": -158, "600 K": null, "900 K": null}, "c": {"300 K": 832, "600 K": 503, "900 K": 377}}, "undoped_conductivity_over_relaxation_time_1e18_per_ohm_m_s": {"300 K": 0.00071, "600 K": 0.16, "900 K": 1.1}, "undoped_conductivity_over_relaxation_time_by_axis_1e18_per_ohm_m_s": {"a": {"300 K": 0.0018, "600 K": 0.4, "900 K": 2.8}, "b": {"300 K": 3.7e-05, "600 K": null, "900 K": null}, "c": {"300 K": 0.00029, "600 K": 0.066, "900 K": 0.46}}, "undoped_carriers_of_each_sign_per_cm3": {"300 K": 8300000000000000.0, "600 K": 2e+18, "900 K": 1.5e+19}, "fermi_level_above_the_conduction_band_bottom_eV": {"300 K": [-0.12, -0.06, 0.01, 0.14], "600 K": [-0.25, -0.17, -0.05, 0.14], "900 K": [-0.27, -0.24, -0.12, 0.13]}, "conductivity_mass_in_electron_masses": {"300 K": [0.86, 0.86, 0.86, 0.92], "600 K": [0.89, 0.89, 0.9, 0.96], "900 K": [0.93, 0.93, 0.93, 0.99]}, "seebeck_mass_in_electron_masses": {"300 K": [2.9, 2.8, 2.8, 1.6], "600 K": [2.2, 2.2, 2.1, 1.5], "900 K": [1.8, 1.8, 1.8, 1.5]}, "highest_power_factor_over_relaxation_time_1e10_W_per_m_K2_s": {"300 K": 21, "600 K": 34, "900 K": 46}, "doping_at_that_power_factor_per_cm3": {"300 K": 2e+20, "600 K": 3e+20, "900 K": 5e+20}, "seebeck_coefficient_at_that_power_factor_microvolt_per_K": {"300 K": -166, "600 K": -180, "900 K": -174}, "gap_of_these_bands_eV": 0.46}, "ground_state": {"method": "r²SCAN+rVV10", "program": "dft", "energy_above_hull_meV_per_atom": 1, "magnetic_order": "none"}, "notes_on_the_results": {"notes": ["The bands are r²SCAN's, corrected by a fit to HSE06's own levels at 51 k-points. Near the edges the fit misses a point that is left out of it by about 13 meV, on average.", "The bands have a gap of 0.46 eV, against a gap of 0.01 eV in r²SCAN with spin–orbit coupling. HSE06 was made self-consistent on a thin k-mesh, which can widen a narrow gap by about 0.05 eV.", "The sums count the calculated bands' states within 1.2 eV of the band edges, with BoltzTraP2's limit on the Fermi function's argument (fd._FD_XMAX) set to 60. For the second set, our script finds the mean squared velocity at each energy in bins of 0.005 meV, on up to eight randomly shifted k-meshes.", "BoltzTraP2 interpolated the bands from 314 k-points that symmetry leaves distinct, and misses further points near the edges by about 2 meV. The crystal's lattice planes lie up to 15.1 Å apart, so each k-point near a band edge was put on a line of 12 across the zone, at right angles to those planes. As a check, the sums were repeated with lines of half as many, and with a Fourier series that is smoother from one line to the next, each time with other random shifts. That changes the given tables of Seebeck coefficients and conductivities by 5% or less, with a coefficient's size taken as at least 86 μV/K and at most 500. The values along an axis are null wherever it conducts under 2% as well as the best, since the fit's errors of a few meV can exceed the bands' own dispersion along it.", "If the real crystal has a gap, even HSE06 may leave it too narrow or closed, since the structure was relaxed without one, which can move the bonds that set it.", "The undoped crystal's own electrons and holes change the coefficient by 10 μV/K or more up to 10¹⁹ per cm³ at 600 K and up to 10²⁰ at 900 K, and the second set's often at heavier doping and lower temperature too. Those values, of which some even have their sign reversed, hang on the gap, and on giving electrons and holes the same relaxation time.", "The values without an axis are for grains of all orientations side by side. It can conduct under 5% as well along b and along c as it does at best, so the coefficient there is of little use, and a few carriers of the other sign can set it.", "The remaining notes are on the crystal's structure and ground state.", "The ground state's bands, in r²SCAN+rVV10, touch or overlap only slightly, and that functional can close a real gap."]}, "run_times": {"this_property": ["r²SCAN single point (16 atoms, 40 k-points): 14 s on 4 vCPUs (AMD EPYC).", "r²SCAN single point (16 atoms, 300 k-points): 10 s on 16 vCPUs (AMD EPYC).", "r²SCAN single point with band energies, 3 runs (16 atoms, 160 k-points): from 10 s (bands at 15 k-points) to 31 s (bands at 429 k-points) on 16 vCPUs (AMD EPYC), summing to 63 s.", "r²SCAN+SOC single point with band energies, 7 runs (16 atoms, 192 k-points): from 40 s (bands at 9 k-points) to 3.4 min (bands at 83 k-points) on 16 vCPUs, summing to 8.9 min.", "Gaussian-process model of a hybrid's correction to the bands, 4 runs: 1 to 2 s each on 4 vCPUs (Intel Xeon), summing to 5 s.", "HSE06+SOC single point with band energies, 4 runs (16 atoms, 20 k-points, light settings): from 1.9 min (bands at 9 k-points) to 2.5 min (bands at 12 k-points) on 32 vCPUs (AMD EPYC), summing to 9.1 min.", "BoltzTraP2, band interpolation and Boltzmann transport, 3 runs (16 atoms, 12 bands): from 11 s (245 irreducible k-points) to 12 s (314 irreducible k-points) on 4 vCPUs (AMD EPYC), summing to 35 s.", "Together these used 7.6 vCPU-hours."]}}